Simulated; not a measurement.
{"formula": "Zr3NbFe8", "space_group": "R3m", "property": "magnetocrystalline anisotropy and orbital moments", "method": {"name": "r²SCAN with spin–orbit coupling, in the projected form, by second variation, summed by tetrahedra, without the spins' canting", "program": "dft", "known_error": "On 20 ferromagnetic metals in our tests, given their measured structures and orders, it had the measured easy direction for 16 and the anisotropy constant within a factor of two for 10, but another order can reverse its sign. r²SCAN has no unique form for spins that can tilt. On 60 random magnets with small cells, in the DFT code but with smearing, older PAW data and coarser k-meshes, the spin–orbit part in its multicollinear form, which we trust less, differed from the projected form's by a median of 21%, and had the other sign for 6."}, "notes": ["The anisotropy is for 0 K, and includes the dipolar energy. We haven't tested the orbital moments against measurements.", "An element's sites are numbered as they come in the structure.", "The remaining notes are on the crystal's structure and ground state.", "r²SCAN puts the magnetic metals Cr, Fe and Co too low in energy beside many of their compounds, so one that has been made can seem unstable, most of all where that element is among its competing phases.", "r²SCAN can give a metal moments that are too large, or that the real one lacks, and can choose the wrong order."], "caution": "Some of these results are doubtful; see the notes after them.", "structure": {"cell": {"a": 4.984, "c": 24.422}, "sites": [["Zr", "3a", 0, 0, 0], ["Zr", "3a", 0, 0, 0.1259], ["Zr", "3a", 0, 0, 0.5022], ["Nb", "3a", 0, 0, 0.6263], ["Fe", "3a", 0, 0, 0.3134], ["Fe", "3a", 0, 0, 0.8136], ["Fe", "9b", 0.1669, 0.8331, 0.3961], ["Fe", "9b", 0.1666, 0.8334, 0.8977]], "relaxed_in": "r²SCAN", "starting_structure": "a calculated one from the Alexandria database"}, "values": {"anisotropy_constant_MJ_per_m3": 0.022, "anisotropy_energy_meV_per_magnetic_atom": 0.003, "easy_axis": "c", "direction_is_clear_of_the_k_point_error": false, "spin_magnetisation_T": 0.97, "orbital_moments_μB": {"spins along c": {"Zr1": -0.019, "Zr2": -0.018, "Zr3": -0.015, "Nb": -0.011, "Fe1": 0.048, "Fe2": 0.046, "Fe3": 0.045, "Fe4": 0.045}, "spins along a": {"Zr1": -0.017, "Zr2": -0.017, "Zr3": -0.017, "Nb": -0.012, "Fe1": 0.045, "Fe2": 0.044, "Fe3": 0.045, "Fe4": 0.046}}}, "ground_state": {"method": "r²SCAN", "program": "dft", "energy_above_hull_meV_per_atom": 15, "magnetic_order": "ferrimagnetic"}, "notes_on_the_results": {"notes": ["Spin–orbit coupling is added to the collinear state by second variation. In r²SCAN the spin moments within atomic spheres are Zr1 −0.58, Zr2 −0.71, Zr3 −0.64, Nb −0.88, Fe1 2.50, Fe2 2.49, Fe3 2.50, Fe4 2.51 μB. The magnetic atoms are taken to be those of Fe1, Fe2, Fe3 and Fe4.", "The easy axis comes out as c. Spins at right angles to it, along a, cost 0.0030 meV per magnetic atom more, so K = 0.0217 MJ/m³, to within about 0.0221 from the k-points and how they are summed. K is too near its error, so which direction is easier isn't settled.", "In meV per magnetic atom, the energy along a less that along c is made of +0.0019 from spin–orbit coupling in second variation with smearing, +0.0010 from removing the smearing and +0.0001 from the dipolar fields between the atoms (without a sample's shape). Half the change in each element's spin–orbit energy is Zr −0.0095, Nb +0.0086, Fe +0.0029. That splits what two elements cause together equally between them, and would add up to the first part if second order were exact. The shares leave out what removing the smearing adds, so they are at best a rough guide to which element causes the anisotropy.", "Orbital moments are means over a site's atoms, projected on orthogonalised (Löwdin) atomic orbitals, in second variation, and positive where parallel to the atom's spin.", "The anisotropy field 2|K|/M would be 0.056 T and the hardness 0.17, but no field, magnetic hardness or energy product is given as a value, since K's sign isn't settled.", "The elements' parts nearly cancel, so second variation may be far off a self-consistent result.", "The dipolar part is summed over the spin density of the run without spin–orbit coupling. It leaves out each atom's field on itself, taking an atom to be all the points that lie nearest to it.", "In its projected form, r²SCAN sees the spin density only along the direction that is being tested, so a tilt of the spins away from that direction has no exchange field. Symmetry lets the spins cant when they lie along some of these directions. The projected form leaves out the energy of that canting, which can exceed the whole anisotropy, and reverse its sign.", "The finest k-mesh has 2,048 points. The directions' energies are summed on it by tetrahedra, which have no smearing but converge more slowly with the k-mesh. The density, the spin and orbital moments and the elements' shares have a Gaussian smearing of 0.1 eV. The PAW data and the cutoff, of 561 eV, are the defaults of the DFT code."]}, "run_times": {"this_property": ["r²SCAN single point (12 atoms, 256 k-points, spin-polarised): 34 s on 4 vCPUs (Intel Xeon).", "NumPy and SciPy, dipolar sum over the spin density: 6 s on 4 vCPUs (Intel Xeon).", "r²SCAN single point with force-theorem magnetic anisotropy, continued from the converged state (12 atoms, 256 k-points, 2,048-point k-mesh for the non-self-consistent bands, spin-polarised): 9.4 min on 4 vCPUs (Intel Xeon).", "Together these used 40 vCPU-minutes."]}}